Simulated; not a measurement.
{"formula": "ZrMnIr", "space_group": "Imma", "property": "surface energy and work function", "of": {"face": "(0 1 1)", "terminations": ["0.75 Zr (out of Zr), with Ir at 0.53 Å beneath it as cut", "0.25 Zr (out of Zr), with Mn2Ir at 1.61 Å beneath it as cut"]}, "method": {"name": "r²SCAN on a slab", "program": "dft", "known_error": "In our r²SCAN tests on four faces of Fe and Ni, work functions were 0.25 to 1.0 eV too low, and Fe's mean surface energy matched measurement; other magnets' are untested."}, "notes": ["The slab was started in the crystal's magnetic order, and no other was tried at the face.", "The surface stress is rough: in our test on one face of a metal, it went from 0.8 to 1.9 N/m with the mesh and the thickness.", "The moments are sizes, for each element's outermost atoms, however deep those lie. Each is within a sphere whose radius is about 0.4 of its atom's shortest bond, so a change in that bond at the face changes the value by that alone.", "The cut shares one plane's atoms unevenly between the two sides, and a face that ends in a whole plane can have very different values.", "The slab's two sides differ, so its energy and stress are their means, and any pair of numbers is in the order of the terminations.", "The slab is bare and stoichiometric. A learned potential (PET-OMat) chose its cut and starting positions, from which r²SCAN relaxed it, with its middle held. A reconstruction may have been missed, and no other thickness was tried.", "The values leave out spin–orbit coupling.", "The remaining notes are on the crystal's structure and ground state.", "r²SCAN can give a metal moments that are too large, or that the real one lacks, and can choose the wrong order.", "r²SCAN's large moments on Mn made several metals' volumes over 5% too large in our tests."], "caution": "The crystal's structure or ground state is in some doubt; see the notes after the results.", "values": {"mean_surface_energy_J_per_m2": 2.37, "work_function_eV": [4.06, 3.77], "mean_tensile_surface_stress_averaged_over_directions_N_per_m": 1.4, "outer_atoms_move_out_from_slab_middle_A": [{"Zr": -0.15}, {"Zr": -0.28}], "moment_within_spheres_of_topmost_atoms_μB": [{"Mn": 3.18}, {"Mn": 3.6}], "their_moment_within_spheres_in_the_crystal_μB": [{"Mn": 3.17}, {"Mn": 3.17}]}, "structure": {"cell": {"a": 5.029, "b": 5.391, "c": 7.217}, "sites": [["Zr", "4e", 0, 0.25, 0.6259], ["Mn", "4c", 0.25, 0.25, 0.25], ["Ir", "4a", 0, 0, 0]], "relaxed_in": "r²SCAN", "starting_structure": "a calculated one from the Alexandria database", "slab": {"atoms": 72, "thickness_A": 13.0, "surface_cell": {"a": 10.06, "b": 10.32, "gamma": 60.8}}}, "ground_state": {"method": "r²SCAN", "program": "dft", "energy_above_hull_meV_per_atom": 0, "magnetic_order": "antiferromagnetic"}, "notes_on_the_results": {"notes": ["The cut breaks 24.3 Zr–Mn (2.99 to 3.13 Å), 15.5 Zr–Ir (2.99 to 3.03 Å), 8.8 Mn–Ir (2.57 to 2.59 Å), 6.6 Zr–Zr (3.09 to 3.27 Å) and 4.4 Ir–Ir (2.70 Å) bonds per nm², for the two new faces together.", "Another cut of this face gives 2.3 J/m², as the mean of its two sides.", "The remaining notes are on the crystal's structure and ground state.", "In its magnetic order, a distortion shifts atoms by up to 0.03 Å, which is averaged out in the structure that is given."]}, "run_times": {"this_property": ["The learned potential PET-OMat, first guess at the structure, which DFT may not use (24 atoms): 12 s on 4 vCPUs (Intel Xeon).", "The learned potential PET-OMat, screening and relaxations of candidate slabs, 3 runs (at most 96 atoms): from 49 s (1 face) to 2.9 min (8 faces) on 16 vCPUs (AMD EPYC), summing to 5.6 min.", "r²SCAN relaxation in a fixed cell, 5 runs (spin-polarised, cell with vacuum): from 4.0 min (48 atoms, 28 k-points, 5 steps) to 20 min (48 atoms, 35 k-points, 9 steps) on 16 vCPUs, summing to 49 min.", "r²SCAN relaxation in a fixed cell (72 atoms, 16 k-points, spin-polarised, cell with vacuum, 8 steps): 16 s on one H100 GPU.", "r²SCAN relaxation in a fixed cell (96 atoms, 20 k-points, spin-polarised, cell with vacuum, 8 steps): 43 min on 32 vCPUs (Intel Xeon).", "r²SCAN single point, 7 runs (spin-polarised): from 2.5 min (24 atoms, 576 k-points) to 14 min (48 atoms, 66 k-points, cell with vacuum) on 16 vCPUs, summing to 41 min.", "r²SCAN single point, 3 runs (spin-polarised): from 7 s (24 atoms, 594 k-points) to 12 s (48 atoms, 77 k-points, cell with vacuum) on one H100 GPU, summing to 30 s.", "r²SCAN single point (96 atoms, 42 k-points, spin-polarised, cell with vacuum): 25 min on 32 vCPUs (Intel Xeon).", "Together these used 62 vCPU-hours and 46 s of an H100.", "These runs were for 7 cuts of its faces together."]}}